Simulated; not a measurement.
{"formula": "BaZn2Si2", "space_group": "I4/mmm", "property": "Seebeck coefficient against doping and temperature", "of": {"carriers": "electrons"}, "method": {"name": "Boltzmann equation at a constant relaxation time, on r²SCAN's bands with spin–orbit coupling", "program": "The DFT code and BoltzTraP2 26.3.1", "known_error": "In our tests on six undoped semimetals at 300 K, it had the wrong sign in four, and missed the measured coefficients by 9 to 177 μV/K. In later tests with the DFT code on ScAs and WSi₂, whose bands overlap by over 1 eV, it had the right signs, and missed their small coefficients by up to 7 μV/K. Our only test on a doped crystal whose bands overlap by over 0.1 eV in r²SCAN was Cu₃SbSe₄, which is really a semiconductor, and there it missed measured coefficients by up to 340 μV/K."}, "notes": ["Each mass is that of one parabolic band with as many electrons and the same conductivity or Seebeck coefficient. Those are of the electrons alone, and count the undoped crystal's own among them.", "The values without an axis are for grains of all orientations side by side.", "While one sign of carrier conducts, the coefficient depends on how the relaxation time changes with energy, and not on its length. The second set of values has scattering in proportion to the density of states, which in doped crystals missed measurements by more, nearly always falling short, and sometimes had the wrong sign. Among undoped semimetals it had the measured sign in CoSi, NbP, NbAs, TaAs and ScAs, but on r²SCAN's bands not in Fe₂VAl.", "Doping only moves the Fermi level in the static crystal's bands, which is crude at 10²¹ per cm³. Phonon drag and polarons are left out, and whether the crystal can be so doped or so heated isn't calculated."], "caution": "Some of these results are doubtful; see the notes after them.", "structure": {"cell": {"a": 4.492, "c": 10.128}, "sites": [["Ba", "2a", 0, 0, 0], ["Zn", "4d", 0, 0.5, 0.25], ["Si", "4e", 0, 0, 0.3794]], "relaxed_in": "r²SCAN", "starting_structure": "a calculated one from the Materials Project"}, "values": {"seebeck_coefficient_microvolt_per_K": null}, "ground_state": {"method": "r²SCAN", "program": "dft", "energy_above_hull_meV_per_atom": 0, "magnetic_order": "none"}, "notes_on_the_results": {"notes": ["The interpolation misses further points by about 14 meV, which is more than our check allows. So the figures are only a guide, and aren't counted as this crystal's values.", "The undoped crystal's own electrons and holes change the coefficient by 10 μV/K or more up to 10²¹ per cm³ at 300 K, up to 10²¹ at 600 K and up to 10²¹ at 900 K, and the second set's often at heavier doping and lower temperature too. Those values, of which some even have their sign reversed, hang on the overlap, and on giving electrons and holes the same relaxation time. r²SCAN can close a real gap.", "The bands have an overlap of 1.48 eV, against an overlap of 1.38 eV without spin–orbit coupling. A narrow gap or an overlap can change much with the method, and these results with it.", "Within 0.3 eV of their bottom, the conduction bands have minima at a point near k = (0.04, 0.03, 0.05) (4 valleys) and at Γ (one valley, 0.23 eV higher). Here k is in the reciprocal axes of the conventional cell. Valleys with a barrier of under 15 meV between them count as one.", "BoltzTraP2 interpolated the bands from 757 k-points that symmetry leaves distinct, and misses further points in and around the overlap by about 14 meV.", "If the real crystal has a gap, even HSE06 may leave it too narrow or closed, since the structure was relaxed without one, which can move the bonds that set it.", "The undoped values hang on the overlap, and the coefficient above all on the assumption that electrons and holes have the same relaxation time. At 300, 600 and 900 K the two sets disagree even in its sign, so the bands alone don't settle it.", "The highest power factor is sought among the dopings of 10¹⁷ to 10²¹ per cm³ that give the coefficient the carriers' own sign, and leave the Fermi level within 0.5 eV of the overlap. At 300, 600 and 900 K it is still rising at one of those limits. At 300, 600 and 900 K its coefficient is under 100 μV/K in size, so the carriers' own conduction of heat would leave a poor thermoelectric.", "The remaining notes are on the crystal's structure and ground state.", "Learned potentials relaxed some other structures of this formula and put them higher, and DFT didn't calculate them, so one may still be lower."]}, "run_times": {"this_property": ["r²SCAN+SOC single point with band energies, 4 runs (5 atoms, 512 k-points): from 12 s (bands at 48 k-points) to 23 s (bands at 262 k-points) on 16 vCPUs (AMD EPYC), summing to 78 s.", "BoltzTraP2, band interpolation and Boltzmann transport (5 atoms, 7 bands, 757 irreducible k-points): 32 s on 4 vCPUs (AMD EPYC).", "BoltzTraP2, band interpolation and search for valleys (5 atoms, 7 bands, 757 irreducible k-points): 27 s on 4 vCPUs (AMD EPYC).", "Together these used 25 vCPU-minutes."]}}